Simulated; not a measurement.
{"formula": "Mg2SnSiAs4", "space_group": "I-4", "property": "point defect", "of": {"defect": "Mg vacancy", "site": ["Mg", "2c", 0, 0.5, 0.25]}, "method": {"name": "r²SCAN+rVV10 supercell at one k-point, searched from several starting structures in PBEsol, corrected for its size, and set against HSE06's band edges", "program": "VASP 6.6.1, with our DFT code for the band edges and the permittivity, and pydefect 0.10.1 for the correction"}, "notes": ["Charges from +2 to −2 were calculated, in a supercell of 48 atoms whose images lie 11.0 Å apart. There, at one mean-value k-point, away from Γ, VASP relaxed 26 defect structures with PBEsol, and then, with r²SCAN+rVV10, the best at each charge that the defect held. A relaxation stops, often at its first step in the second functional, once it is predicted to gain under 4 meV more in the first or 8 meV in the second, and that gain is counted. One that runs out of steps may have up to 50 meV left. The size correction (after Kumagai and Oba) uses a static permittivity of 11.3 to 11.8 by axis. Of two sites it is on the one that is lowest at a charge of −2, by 0.04 eV in PBEsol. Its other charges were started only there, and on another site its levels may differ.", "At a charge of 0 or above, the vacancy's holes can bond the anions around it in many ways. So further starting structures brought those anions together, or moved one towards the empty site. The most promising new structures, if any, were also relaxed in r²SCAN+rVV10, and count where it finds them clearly lower. A still lower one isn't ruled out.", "The remaining notes are on the crystal's structure and ground state.", "The gap in r²SCAN+rVV10 is typically 20 to 30% too narrow, by our tests."], "caution": "Some of these results are doubtful; see the notes after them.", "structure": {"cell": {"a": 5.979, "c": 11.294}, "sites": [["Mg", "2a", 0, 0, 0], ["Mg", "2c", 0, 0.5, 0.25], ["Sn", "2b", 0, 0, 0.5], ["Si", "2d", 0, 0.5, 0.75], ["As", "8g", 0.2297, 0.268, 0.8665]], "relaxed_in": "r²SCAN+rVV10", "starting_structure": "a calculated one from the Open Quantum Materials Database"}, "values": {"host_band_gap_eV": 1.89, "stable_charges": [2, -1, -2], "further_charges_may_be_stable": true, "transition_levels": [{"charges": "+2/-1", "above_valence_band_eV": 0.48, "below_conduction_band_eV": 1.41}, {"charges": "-1/-2", "above_valence_band_eV": 0.62, "below_conduction_band_eV": 1.27}], "formation_energy_with_fermi_level_at_valence_band_top_eV": {"+2": 1.47, "+1": 2.09, "0": 2.65, "-1": 2.91, "-2": 3.53}, "formation_energy_with_fermi_level_in_mid_gap_eV": 1.64, "growth_for_these_energies": {"favours_the_defect": "most", "chemical_potentials_from_elements_at_0_K_eV": {"Mg": -1.33}, "in_equilibrium_with": ["solid MgSiAs₂ from the Materials Project", "solid SiAs₂ from the Materials Project"]}, "opposite_growth": {"chemical_potentials_from_elements_at_0_K_eV": {"Mg": -1.15}, "in_equilibrium_with": ["elemental Sn", "solid MgSnAs₂ from the Materials Project", "solid Mg₃As₂ from the Materials Project"], "adds_to_formation_energy_eV": 0.18}, "unpaired_electrons": {"+2": 0, "-1": 1, "-2": 0}, "capture_of_a_carrier": {"charge_before": 2, "captures": "electron", "zero_phonon_line_eV": 1.27, "relaxation_energy_eV": 0.34, "mean_phonon_energy_meV": 16, "huang_rhys_factor": 21.3, "classical_barrier_to_nonradiative_capture_eV": 0.63, "emission_peak_if_radiative_eV": 0.93, "emission_width_at_300_K_eV": 0.32}}, "ground_state": {"method": "r²SCAN+rVV10", "program": "our DFT code", "energy_above_hull_meV_per_atom": 3, "magnetic_order": "none"}, "notes_on_the_results": {"notes": ["Aligned by the mean electrostatic potential, HSE06's valence-band top lies 0.19 eV below r²SCAN+rVV10's, and its conduction-band bottom 0.12 eV above r²SCAN+rVV10's, whose gap is 1.58 eV with the supercell's settings. These values leave out spin–orbit coupling, which narrows the ground state's gap by 0.06 eV. Unless it is said below, a deep level stays put while those edges move, so its depth changes by that edge's shift.", "The level (+2/−1) takes more than one electron at once (negative U), and there the charge +1 lies 0.14 eV higher and 0 lies 0.22 eV higher. At a charge of −1 the hole has a wide orbital made of the band's own states, so that hole's energy is counted from the valence-band top, and moves with it from r²SCAN to HSE06.", "At a charge of −2, its 4 nearest As (at first 2.63 Å away) move about 0.25 Å inwards. At a charge of −1, with one unpaired electron and 64% of the atoms' spin on four As, its 4 nearest As (at first 2.63 Å away) move about 0.25 Å inwards. At a charge of +2, one As atom nearby moves 2.6 Å, into the empty site, and then has 3 As at 2.49 to 2.57 Å.", "These energies put the crystal 3 meV per atom above its competing phases of other formulas, which is within the functional's error, so it is taken as level with them, which narrows the chemical potentials' range or fixes them.", "At a charge of +2 the defect can capture an electron from the conduction-band bottom, which frees 1.27 eV. The atoms then move, by 3.6 amu^½ Å in mass-weighted distance, and give 0.34 eV to phonons, so the emission peaks at 0.93 eV. By the forces that set off that motion, the phonons' mean energy is 16 meV, and so the Huang–Rhys factor is 21. That makes the band 0.18 eV wide at half its height in the cold, and 0.32 eV at 300 K. The two states' parabolas cross 0.63 eV up, which is the classical barrier to capture without light. Any error in HSE06's gap passes into these energies. This capture is at the level (+2/+1), 0.62 eV above the valence-band top and 1.27 eV below the conduction-band bottom. That isn't among the levels above, since the state at a charge of +1 misses being stable by 0.14 eV where it comes nearest. In that state, with one unpaired electron and 38% of the atoms' spin on one Si, one As atom nearby moves 2.6 Å, into the empty site, and then has 3 As at 2.49 to 2.57 Å. Stiff modes rule the phonons' mean energy, so the Huang–Rhys factor is a lower bound. In our tests in GaN, this method's emission peaks were 0.15 to 0.9 eV too low.", "With the Fermi level at the valence-band top, Sn on Mg's site and a distant vacancy of Sn together cost 0.9 eV less, so there this vacancy may turn into such a pair.", "With the Fermi level less than 0.13 eV below the conduction-band bottom its energy is below zero, so it would form until it had pushed the Fermi level back.", "At a charge of +2 it has in effect become As on Mg's site beside a vacancy of As. No barrier to that change was calculated, so a plain vacancy may persist, with other levels. Only the nearest neighbours are listed, so longer bonds may be left out."], "on_the_method": {"known_error": "This sort of defect wasn't checked systematically, but donors' levels deeper than 0.1 eV were 0.4 eV from measured ones on average, and anion vacancies' 0.6 eV; formation energies were 0.5 eV off for Schottky and Frenkel pairs, nearly all in halides, and a like calculation of neutral oxygen vacancies was 0.8 eV off."}}, "run_times": {"this_property": ["Our DFT code, r²SCAN single point, 2 runs (8 atoms): 8 s (4×4×4 k-mesh) and 13 s (200 k-points) on 4 vCPUs (AMD EPYC).", "Our DFT code, r²SCAN single point with band energies, 2 runs (8 atoms, 4×4×4 k-mesh): 10 s (bands at 18 k-points) and 19 s (bands at 62 k-points) on 4 vCPUs (AMD EPYC).", "Our DFT code, HSE06 single point with band energies (8 atoms, 4×4×4 k-mesh, bands at 3 k-points): 59 s on 16 vCPUs (AMD EPYC).", "Our DFT code, r²SCAN single point with band energies (8 atoms, 5×5×5 k-mesh, bands at 4 k-points): 9 s on 4 vCPUs (AMD EPYC).", "Our DFT code, r²SCAN DFPT Γ-point phonons, permittivity and Born charges with their ground state (8 atoms, 75 k-points, 7×7×7 k-mesh for the density and further k-points of its own for the field's response): 69 s on 16 vCPUs (AMD EPYC).", "pydefect, finite-size charge corrections, 26 runs: 1 to 3 s each on 4 vCPUs (AMD EPYC), summing to 59 s.", "Its runs, timed or not, include those on the perfect crystal, and any on an element, but not those behind its hull of competing phases."]}}